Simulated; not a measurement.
{"formula": "K2TeCl6", "space_group": "Fm-3m", "property": "dielectric response", "method": {"name": "r²SCAN perturbation theory for the field, and r²SCAN+rVV10 finite displacements for the vibrations, at 0 K", "program": "dft", "known_error": "In our tests against measurements, in r²SCAN, electronic permittivities of main-group and closed-shell compounds were typically 4% too high (65 crystals)."}, "notes": ["The indices and the reflectance, at normal incidence, hold well below the gap and above the vibrations, and the polarisability is by Clausius and Mossotti's relation.", "Tensors have x along a and y in the plane of a and b, and a Born tensor is that of the atom at its site's listed position, with a row for each direction of the field.", "The listed frequencies are harmonic, at Γ and transverse, with each degenerate set given once, and a negative one is imaginary. Stability away from Γ wasn't calculated.", "The values leave out spin–orbit coupling.", "The remaining notes are on the crystal's structure and ground state.", "A real form can lie above another if it is made at high pressure or temperature. DFT can also misrank two forms, as r²SCAN puts rutile above anatase, and hcp Co above bcc.", "The gap of a halide in r²SCAN+rVV10 is typically 25 to 35% too narrow, by our tests."], "caution": "Some of these results are doubtful; see the notes after them.", "values": {"static_permittivity": null, "electronic_permittivity": 3.33, "ionic_permittivity": null, "refractive_index": 1.82, "principal_refractive_indices": [1.825, 1.825, 1.825], "birefringence": 0.0, "reflectance_below_the_gap": 0.085, "electronic_polarisability_Å3_per_formula_unit": 26.4, "static_permittivity_tensor": null, "electronic_permittivity_tensor": [[3.33, 0, 0], [0, 3.33, 0], [0, 0, 3.33]], "born_charges_e": [{"site": "K", "mean": 1.24}, {"site": "Te", "mean": 4.48}, {"site": "Cl", "mean": -1.16, "tensor": [[-2.4, 0, 0], [0, -0.54, 0], [0, 0, -0.54]]}], "infrared_active_frequencies_cm-1": [53, 126, 256], "permittivity_that_each_adds": null, "other_optical_frequencies_cm-1": [-49, 58, 87, 140, 251, 306], "highest_polar_longitudinal_frequency_cm-1": 311}, "measured": ["Measured on K2TeCl6 (phase not stated): highest zone-centre phonon 301 cm⁻¹ (Raman-active A1g Te-Cl stretch, IR and Raman)."], "structure": {"cell": {"a": 10.033}, "sites": [["K", "8c", 0.25, 0.25, 0.25], ["Te", "4a", 0, 0, 0], ["Cl", "24e", 0.2528, 0, 0]], "relaxed_in": "r²SCAN+rVV10", "starting_structure": "a calculated one from the Materials Project"}, "ground_state": {"method": "r²SCAN+rVV10", "program": "dft", "energy_above_hull_meV_per_atom": 15, "magnetic_order": "none"}, "notes_on_the_results": {"notes": ["The static permittivity is too unsure to count as a result. A vibration at Γ is imaginary, at 49i cm⁻¹, so in r²SCAN+rVV10 the crystal would distort, unless zero-point motion or heat holds it. The ions' response holds only at a minimum. Moving the atoms along the vibration at 49i cm⁻¹ would lower the space group to I4/m, R-3 or C2/m, or further, depending on how its components are combined. As calculated, the static permittivity would be 11.5.", "The lowest optical vibration's kinetic energy is 100% Cl, and the highest one's 100% Cl.", "The structure's symmetry forbids piezoelectricity.", "The remaining notes are on the crystal's structure and ground state.", "The crystal lies 15 meV per atom above another structure of this formula, one built by analogy with a form of K₂TeBr₆, in space group P2_1/c."]}, "run_times": {"this_property": ["r²SCAN+rVV10 finite-difference Γ-point phonons with their ground state (9 atoms, 4×4×4 k-mesh): 22 s on 16 vCPUs (Intel Xeon).", "r²SCAN DFPT permittivity and Born charges with their ground state (9 atoms, 4×4×4 k-mesh, further k-points of its own for the field's response): 18 s on 4 vCPUs (Intel Xeon).", "Together these used 7.1 vCPU-minutes."]}}